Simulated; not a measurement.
{"formula": "HgCl", "space_group": "I4/mmm", "property": "the formation energy and the cohesive energy", "method": {"name": "the RPA on formation and cohesion, starting from the crystal as relaxed in r²SCAN+rVV10", "program": "VASP 6.6.1", "as_run": ["VASP calculated the energy by the RPA, with exact exchange, on r²SCAN's orbitals, for the structure that r²SCAN+rVV10 relaxed, and moved no atom."], "by_quantity": ["formation energy, cohesive energy: RPA"], "in_general": "Exact exchange plus correlation in the random-phase approximation (RPA), on r²SCAN's orbitals, for the relaxed crystal, its elements and most free atoms, without vibrations. It takes metals and magnets. In our tests it missed 41 measured formation enthalpies by 0.05 eV per atom on average, and r²SCAN by 0.07. Twelve light insulators' cohesive energies were 0.1 to 0.4 eV per atom below the measurements in Goldzak et al. (2022). VASP gives the exchange and correlation energies. In a second check, our DFT code repeats them for the crystal and most elements, but no free atom. Our own scripts combine and extrapolate runs with several cutoffs, k-meshes, boxes and frozen cores.", "caveats": ["The error is judged from the changes with the k-mesh and from tests against a second program. The cohesive energy's error also has an allowance for the free atoms, which is largest, and partly a guess, for an open d shell. Both errors leave out the RPA's own error.", "The RPA's orbitals, r²SCAN's and not PBEsol's, were chosen here partly because they matched measured energies and volumes slightly better, in tests that may have included this crystal."]}, "notes": ["VASP calculated the energy by the RPA, with exact exchange, on r²SCAN's orbitals, for the structure that r²SCAN+rVV10 relaxed, and moved no atom.", "The error is judged from the changes with the k-mesh and from tests against a second program. The cohesive energy's error also has an allowance for the free atoms, which is largest, and partly a guess, for an open d shell. Both errors leave out the RPA's own error. Between two forms of one formula the elements cancel, which usually leaves an error of 0.01 to 0.025 eV per atom. The calculations went as far as 64 k-points for HgCl."], "structure": {"cell": {"a": 4.411, "c": 11.014}, "sites": [["Hg", "4e", 0, 0, 0.1161], ["Cl", "4e", 0, 0, 0.3389]], "relaxed_in": "r²SCAN+rVV10", "starting_structure": "a measured one from the Crystallography Open Database"}, "values": {"formation_energy_by_the_RPA_in_eV_per_atom": -0.67, "cohesive_energy_by_the_RPA_in_eV_per_atom": 1.45}, "notes_on_the_results": {"notes": ["Formation energy by the RPA: −0.67 ± 0.03 eV per atom, from solid Hg (space group R-3m) and Cl₂ molecules, whose energies were found beforehand. Solid Hg is as r²SCAN+rVV10 relaxed it.", "r²SCAN+rVV10 itself gives a formation energy of −0.738 eV per atom.", "Cohesive energy by the RPA: 1.45 ± 0.07 eV per atom, from free atoms, without zero-point motion. For comparison, it gives 0.40 for solid Hg and 1.16 for Cl₂ molecules, in eV per atom.", "r²SCAN+rVV10 itself gives a cohesive energy of 1.77 eV per atom. On the same structure as the RPA, exact exchange alone gives 0.7 eV per atom."], "on_the_method": {"uncertainty_of_the_calculation": {"formation energy": "0.03 eV per atom", "cohesive energy": "0.07 eV per atom"}}}, "run_times": {"this_calculation": ["Choice of k-meshes: 1 s on 4 vCPUs (AMD EPYC).", "VASP, r²SCAN ground state, 4 runs (4 atoms): from 15 s (16 k-points) to 1.7 min (864 k-points) on 16 vCPUs, summing to 2.6 min.", "VASP, RPA@r²SCAN total energy with its ground state (4 atoms, 16 k-points, 400 eV cutoff, all bands, 267 eV response cutoff): 6.4 min on 32 vCPUs (AMD EPYC).", "VASP, RPA@r²SCAN total energy at reduced cutoffs with its ground state, 2 runs (4 atoms, 320 eV cutoff, bands to 220 eV, 150 eV response cutoff): 2.0 min (16 k-points) and 3.1 min (3×3×3 k-mesh) on 16 vCPUs (AMD EPYC).", "VASP, RPA@r²SCAN total energy at reduced cutoffs with its ground state (4 atoms, 4×4×4 k-mesh, 320 eV cutoff, bands to 220 eV, 150 eV response cutoff): 9.5 min on 32 vCPUs (AMD EPYC).", "Together these used 11 vCPU-hours."]}}